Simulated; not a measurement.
{"film": "amorphous InGaZnO₄ (cooled at 3 K/ps)", "defect": "one H in an oxygen vacancy", "method": "Plane-wave PAW DFT in VASP 6.6.1, with the potentials In_d, Ga_d_GW, Zn, O and H, at 450 eV, in a periodic amorphous cell of about 72 metal atoms, made self-consistent at the one k-point (¼, ¼, ¼). Each run begins with a rough one in PBEsol, which in a charged cell gives a BRMIX warning, as it starts from neutral atoms. Every run is a single point at a structure that r²SCAN relaxed in our DFT code, in a cell that a learned potential had quenched. A defect's structure is a minimum from a search about one site. It needn't be the lowest there, nor its charge the stable one. The cell has one defect for about 100 O, and a uniform background cancels any charge. Its O are matched to the perfect film's by the least movement, which also names any vacant site, and a distance from the defect is from the nearest of that site and its H. r²SCAN and LAK are meta-GGAs, and HSE06 is a screened hybrid. A quadrupole coupling, as NMR sees it, is C_Q = eQV_zz/h, where V_zz is the largest principal value in size of the electric field gradient at the nucleus, with the atoms at rest and no spin. η is that tensor's asymmetry, from 0 to 1, and near 1 the sign of C_Q means little. Q is 2.85783 for ²H, −25.58 for ¹⁷O, 772 for ¹¹⁵In, 107 for ⁷¹Ga and 122 for ⁶⁷Zn, in mb (Pyykkö, Mol. Phys. 116, 1328, 2018), the last good to 8%. The cores are frozen, so their polarisation is left out. The atoms described are any H, any hydroxyl's O, the nearest metal to any H on metal and, where electrons are trapped, the nearby metal or pair of metals whose spheres gain most s electrons in r²SCAN. Beside an H, those must also match the metals that hold the electrons in our DFT code. If that leaves no O or no metal, the most changed one is added, which is that within 4 Å whose 1s level the defect moves most, up or down. In, Ga and Zn count as bonded to O within 2.65, 2.35 and 2.5 Å, and to H within 2.45, 2.2 and 2.25, and H to O within 1.3.", "film's_making": "The film is modelled by 8 cubic, periodic and stoichiometric cells of 168 atoms, with no surface and no hydrogen of their own. A learned potential cooled each from a melt, at 3 K/ps from 1,900 to 700 K, at no pressure. r²SCAN relaxed the cells to zero pressure, though a cube keeps a shear stress of about 1 GPa, and aged them: it put a vacancy (neutral, and +2) or a proton at each O, or a hydride beside each metal atom, relaxed, undid that and relaxed again, and kept any form that was over 0.04 eV lower with no O–O or metal–metal bond. A wider search can still find lower ones. A sputtered or ALD film isn't made so, and its structure may differ.", "known_errors": "Against PySCF's r²SCAN with all electrons in 11 small molecules, the gradients at In, Ga and Zn were on average 10 to 12% too small with the usual potentials, and 2 to 4% with semicore ones, which free the next s and p shells. With either they were about 4% too small at O, and 3% too large at H. In four cells of amorphous InGaZnO₄, semicore potentials raised In's by 10%, Ga's by 9% and Zn's by 4%. No value here is corrected for that. In five defects' cells with the usual potentials, a cutoff of 600 eV or four k-points moved an element's in r²SCAN by under 1% on average. No larger cell was tried, and no second code has repeated a film.", "lab_check": "Against seven measured couplings of Zn, Ga and O in crystalline oxides and hydroxides, r²SCAN's median miss was 20%, which misses our bar of 15%, LAK's 20% and HSE06's 18%. r²SCAN's were 20 to 26% too small at three Ga, 43% at the one Zn, and up to 17% too large at three O. With semicore potentials, which we tried afterwards, its median miss was 18%. We found none at In or H, or in a film.", "series": "Quadrupole couplings: single H atoms in oxygen vacancies in amorphous InGaZnO₄ (cooled at 3 K/ps)", "cell": {"name": "cell 3, site 85", "atoms_with_no_defect": "In24 Ga24 Zn24 O96", "side_Å": 12.85, "film's_density_g/cm³": 5.88}, "charge": "+1", "hydrogen_is": "H on metal", "metals_about_the_vacant_site_in_the_perfect_film": "Ga2Zn2", "atoms_within_4_Å_of_the_defect_or_described_below,_by_their_numbers_in_this_cell,_xyz_in_Å": "the vacant site: -0.28 -0.29 0.33; H 167: 0.00 0.00 0.00; Zn 50: -1.09 -0.78 -0.98; Zn 59: 1.11 0.85 -0.95; Ga 25: -1.63 -0.15 2.17; O 157: -2.61 -0.27 0.31; Ga 40: -0.32 -2.83 1.02; O 85: -1.51 -2.03 2.11; O 82: -0.42 -2.84 -0.81; O 90: 1.41 -2.21 1.46; O 117: 2.81 -0.20 -0.55; O 151: -0.04 0.08 3.24; O 102: 0.55 0.97 -2.75; O 129: 1.85 2.52 -0.26; O 138: -2.24 1.67 1.90; O 153: -1.52 -1.14 -2.80; Ga 39: 2.88 -1.80 0.36; Ga 38: -3.45 1.56 0.47; Ga 35: 1.38 1.34 3.25; O 163: -2.61 2.55 -0.83; O 135: 2.91 0.81 2.32; Zn 66: -3.84 -1.77 0.40; Zn 70: -1.15 3.26 1.91; In 19: 3.60 1.67 0.41", "nuclei": [{"nucleus": "²H of atom 167", "is": "an H on metal", "neighbours_(and_how_many_O_each_metal_has)": "Zn at 1.66 Å (3 O), Zn at 1.69 Å (3 O); nearest O at 2.65 and 2.87 Å", "C_Q_MHz": {"r²SCAN": 0.048, "LAK": 0.05, "HSE06": 0.05}, "η": {"r²SCAN": 0.86, "LAK": 0.85, "HSE06": 0.87}}, {"nucleus": "¹⁷O of atom 102", "is": "the most changed O within 4 Å", "neighbours_(and_how_many_O_each_metal_has)": "Ga at 1.81 Å (4 O), Zn at 1.89 Å (3 O), Zn at 1.97 Å (4 O)", "from_the_defect_Å": 2.97, "in_the_perfect_film": "Ga at 1.84 Å (4 O), Zn at 1.99 Å (4 O), Zn at 2.05 Å (4 O), Zn at 2.10 Å (4 O)", "moved_from_there_Å": 0.7, "in_the_perfect_film_in_r²SCAN": {"C_Q_MHz": -2.86, "η": 0.17}, "C_Q_MHz": {"r²SCAN": 4.86, "LAK": 4.43, "HSE06": 5.04}, "η": {"r²SCAN": 0.3, "LAK": 0.33, "HSE06": 0.31}}, {"nucleus": "⁶⁷Zn of atom 50", "is": "the nearest metal to an H on metal", "neighbours": "O at 1.91, 2.06 and 2.18 Å; H at 1.66 Å; nearest metal Zn at 2.74 Å", "from_the_defect_Å": 1.61, "in_the_perfect_film": "O at 1.93, 2.03, 2.04 and 2.05 Å; nearest metal Zn at 2.76 Å", "moved_from_there_Å": 0.96, "in_the_perfect_film_in_r²SCAN": {"C_Q_MHz": 28.6, "η": 0.62}, "C_Q_MHz": {"r²SCAN": -28.9, "LAK": -29.4, "HSE06": -30.1}, "η": {"r²SCAN": 0.68, "LAK": 0.69, "HSE06": 0.66}}], "other_atoms_within_4_Å": {"columns": "the atom (and its neighbours), its distance from the defect in Å, C_Q in MHz in the perfect film in r²SCAN, the same here in r²SCAN, LAK and HSE06, and η here in r²SCAN", "rows": ["Zn 59 (3 O and 1 H, was 4 O) 1.69 15.7 18.1 18.3 18.8 0.62", "Ga 25 (5 O) 2.29 -15.6 -14.7 -14.8 -15.1 0.58", "O 157 (Ga2Zn2, was GaZn2) 2.33 4.37 -1.28 -1.21 -1.32 0.47", "Ga 40 (4 O) 2.63 -21.0 -20.8 -20.8 -21.7 0.22", "O 85 (Ga2Zn) 2.78 3.18 4.75 4.51 4.89 0.63", "O 82 (InGa2Zn, was InGa2) 2.80 4.95 5.28 4.90 5.52 0.41", "O 90 (Ga3) 2.80 6.35 6.08 5.72 6.27 0.46", "O 117 (InGaZn2) 2.87 -2.82 -2.94 -2.80 -3.07 0.22", "O 151 (InGa2) 2.95 5.14 5.74 5.43 5.93 0.43", "O 129 (In2Zn) 3.14 4.67 5.05 4.59 5.35 0.41", "O 138 (InGa2Zn) 3.19 3.89 -1.78 -1.75 -1.80 0.69", "O 153 (InGaZn, was InGaZn2) 3.38 2.31 3.41 3.18 3.57 0.16", "Ga 39 (4 O) 3.41 7.3 8.3 8.3 8.6 0.72", "Ga 38 (5 O) 3.67 -7.5 19.0 19.3 19.6 0.65", "Ga 35 (4 O, was 5 O) 3.74 -14.8 -16.5 -16.7 -17.1 0.94", "O 163 (InGaZn) 3.74 4.35 5.02 4.58 5.29 0.34", "O 135 (InGa2Zn) 3.81 -2.88 -3.17 -3.04 -3.30 0.73", "Zn 66 (4 O) 3.86 39.2 28.4 28.9 28.7 0.63", "Zn 70 (4 O) 3.95 -17.2 -13.7 -13.9 -14.3 0.77", "In 19 (6 O) 3.99 200 220 217 231 0.30"]}, "run_times": ["r²SCAN ground state, with core levels and field gradients, in VASP, 2 runs (168 atoms): 762 to 847 s each on 16 vCPUs (AMD EPYC, Intel Xeon).", "LAK ground state, with core levels and field gradients, in VASP (168 atoms): 673 s on 16 vCPUs (Intel Xeon).", "HSE06 ground state, with core levels and field gradients, in VASP (168 atoms): 3,229 s on 16 vCPUs (AMD EPYC)."]}